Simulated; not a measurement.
{"formula": "Zr2CoAu", "space_group": "P4/mmm", "property": "relaxed structure and formation energy", "method": {"name": "r²SCAN", "program": "our DFT code", "known_error": "On magnetic metals in our tests, it missed measured formation enthalpies by 0.08 eV per atom and volumes by 2% on average. Its competing phases and elements may have used any of our builds. Put on one zero, their energies agreed within 0.13 meV per atom in nine of ten, but about one magnetic run in fifty ended in another state."}, "notes": ["A learned potential took the relaxation's first steps, and DFT finished it. No distortion of lower symmetry was looked for, except any that an order of spins or orbitals brings, so the crystal may be unstable against one.", "The values with spin–orbit coupling rest on a further run, with no atom moved and the spins started along c. All the others leave it out. In our tests on six compounds, our DFT code and VASP differed by 0.01 eV per atom on average in the coupling's effect on the formation energy.", "The hull is built from a list of measured and predicted phases of these elements, in the same method. Most of those were relaxed by a learned potential and then loosely by DFT, which in a few left the potential's cell as it was.", "In our tests the cohesive energies of 22 transition metals missed by 0.4 eV per atom on average, and a compound carries its elements' errors in proportion.", "The states at the Fermi level are averaged over about 0.1 eV.", "The formation energy is relative to ω-Zr (lower in r²SCAN than its usual form), ferromagnetic fcc Co (lower in r²SCAN than its usual form) and fcc Au.", "Our list of phases has no other structure of this formula, so none was compared.", "r²SCAN puts the magnetic metals Cr, Fe and Co too low in energy beside many of their compounds, so one that has been made can seem unstable, most of all where that element is among its competing phases. In our tests, the formation energies of CoSb, Co₂P, Zr₂Co, HfCo₂, FeGe, FeSi and Cr₃Si lay about 0.1 to 0.2 eV per atom above measured ones, but those of Pt's alloys with Cr or Fe (CrPt₃, FePt, FePt₃ and Fe₃Pt) lay about as far below.", "r²SCAN can give a metal moments that are too large, or that the real one lacks, and can choose the wrong order."], "values": {"formation_energy_eV_per_atom": -0.402, "energy_above_hull_meV_per_atom": 57, "cohesive_energy_eV_per_atom": 5.28, "band_gap_eV": 0.0, "states_at_fermi_level_per_eV_per_atom": 0.81, "unenhanced_sommerfeld_coefficient_mJ_per_K2_per_mol_of_atoms": 1.9, "density_g_per_cm3": 9.96, "volume_Å3_per_atom": 18.27, "magnetic_order": "antiferromagnetic", "kind_of_order_is_decided_in_this_method": true, "net_moment_μB_per_formula_unit": 0.0, "formation_energy_with_spin_orbit_eV_per_atom": -0.418, "band_gap_with_spin_orbit_eV": 0.0, "states_at_fermi_level_with_spin_orbit_per_eV_per_atom": 0.83, "dimensions_of_bonding": 3, "is_polar": false, "nearest_neighbours_Å": {"Zr–Co": 2.79, "Zr–Au": 2.97}, "neighbours": {"Zr": "4 Co at 2.79 Å, 4 Au at 2.97 Å and 5 Zr (1 at 3.19 and 4 at 3.23 Å)", "Co": "8 Zr at 2.79 Å and 4 Co at 3.23 Å", "Au": "8 Zr at 2.97 Å and 4 Au at 3.23 Å"}, "shortest_distances_of_other_pairs_Å": {"Co–Au": 3.5}, "lowest_mixture_of_other_formulas": [{"formula": "ZrAu", "space_group": "P4/nmm", "share_of_atoms": 0.5, "formation_energy_eV_per_atom": -0.599, "structure_is_by_analogy": true}, {"formula": "ZrCo", "space_group": "Pm-3m", "share_of_atoms": 0.5, "formation_energy_eV_per_atom": -0.318, "structure_is_from": "the Materials Project"}], "energy_above_that_mixture_meV_per_atom": 57}, "structure": {"cell": {"a": 3.233, "c": 6.993}, "sites": [["Zr", "2g", 0, 0, 0.2283], ["Co", "1c", 0.5, 0.5, 0], ["Au", "1d", 0.5, 0.5, 0.5]], "relaxed_in": "r²SCAN", "before_relaxation": {"source": "a calculated one from the Alexandria database", "space_group": "P2/m", "cell": {"a": 3.183, "b": 3.136, "c": 7.278, "beta": 92.19}, "sites": [["Zr", "2m", 0.478, 0, 0.2201], ["Co", "1b", 0, 0.5, 0], ["Au", "1f", 0, 0.5, 0.5]]}}, "notes_on_the_results": {"notes": ["The crystal's relaxation began in space group P2/m with 4 atoms in the primitive cell, and ended within 0.03 Å of the higher symmetry of space group P4/mmm."]}, "run_times": {"relaxation_and_ground_state": ["The learned potential PET-OMat, first guess at the structure, which DFT may not use (4 atoms): 7 s on 4 vCPUs (AMD EPYC).", "Our DFT code, r²SCAN single point, 10 runs: from 6 s (4 atoms, 432 k-points, light settings) to 30 s (8 atoms, 216 k-points, spin-polarised, light settings) on 4 vCPUs (Intel Xeon), summing to 2.5 min.", "Our DFT code, r²SCAN single point, 2 runs (spin-polarised): 12 s (16 atoms, 108 k-points, light settings) and 48 s (8 atoms, 1,452 k-points) on 16 vCPUs.", "Our DFT code, r²SCAN relaxation, 8 runs (spin-polarised): from 13 s (4 atoms, 504 k-points, 7 steps) to 87 s (16 atoms, 128 k-points, 7 steps) on 16 vCPUs, summing to 5.5 min.", "Our DFT code, r²SCAN single point with band energies (8 atoms, 1,452 k-points, bands at 162 k-points, spin-polarised): 33 s on 16 vCPUs (Intel Xeon).", "Our DFT code, r²SCAN single point with density of states (8 atoms, 243 k-points, 1,944-point k-mesh for the density of states, spin-polarised): 18 s on 16 vCPUs (Intel Xeon).", "Our DFT code, r²SCAN+SOC single point with density of states (8 atoms, 243 k-points, 1,944-point k-mesh for the density of states): 51 s on 16 vCPUs (Intel Xeon).", "Together these used 2.4 vCPU-hours."]}}